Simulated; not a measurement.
{"formula": "NaLiV2O6", "space_group": "C2/c", "property": "refractive index and optical absorption", "method": {"name": "r²SCAN by independent particles, moved to HSE06's gap, without excitons, local fields, phonons or spin–orbit coupling", "program": "dft", "known_error": "In our tests on 54 crystals with direct gaps over 1.2 eV, it missed the refractive index measured below the gap by 3% on average, while Abbe numbers were about a quarter too high, and absorption near the edge was often only half the measured."}, "notes": ["The onsets share the error of HSE06's gap. In our tests on 35 oxides of early transition metals to which it gave over 4 eV, HSE06's gap was always wider than the measured one, mostly an edge of absorption, by 1.0 eV on average.", "Coordinates of k are in the reciprocal axes of the conventional cell.", "The remaining notes are on the crystal's structure and ground state.", "In a chromate or an alkali metal's vanadate, the gap in r²SCAN can be too wide, as four were by 15 to 23% in our tests."], "structure": {"cell": {"a": 10.035, "b": 9.933, "c": 5.757, "beta": 111.75}, "sites": [["Na", "4e", 0, 0.1019, 0.25], ["Li", "4e", 0, 0.7858, 0.25], ["V", "8f", 0.1883, 0.4149, 0.2085], ["O", "8f", 0.1188, 0.2676, 0.0999], ["O", "8f", 0.1341, 0.0929, 0.6809], ["O", "8f", 0.1363, 0.4645, 0.4618]], "relaxed_in": "r²SCAN", "starting_structure": "a calculated one from the Materials Project"}, "values": {"refractive_index_at_long_wavelengths": 1.92, "electronic_permittivity": 3.68, "refractive_index_at_589_nm": 1.98, "refractive_index_at_589_nm_by_polarisation": {"at 18° from c": 1.91, "along b": 1.99, "at 40° from a": 2.02}, "birefringence_at_long_wavelengths": 0.108, "birefringence_at_589_nm": 0.112, "abbe_number": 23, "onset_of_direct_absorption_at_1_per_μm_eV": 4.79, "onset_above_band_gap_eV": 0.07, "onset_of_direct_absorption_at_10_per_μm_eV": 4.88, "direct_absorption_at_589_nm_per_μm": 0, "efficiency_of_an_ideal_solar_cell_0.5_μm_thick_by_direct_absorption_percent": 0.0}, "ground_state": {"method": "r²SCAN", "program": "dft", "energy_above_hull_meV_per_atom": 0, "magnetic_order": "none"}, "notes_on_the_results": {"notes": ["Every transition is moved up by 1.22 eV, which makes the least direct gap 4.79 eV, as in HSE06. The band gap in HSE06 is 4.72 eV, and without phonons nothing is absorbed between the two.", "The transition across r²SCAN's least direct gap, at a point near k = (0.41, 0, −0.25), is weak: its Kane energy 2|p|²/m is 0.06 eV, as a mean over polarisations. The first transition at that point whose mean Kane energy is 1 eV or more lies 1.14 eV higher. But absorption is strong just above that gap, so the transition across the least direct gap doesn't describe the edge.", "The polarisations' onsets lie close together: their spread, from where one reaches 1 per μm to where all do, is 0.06 eV.", "Up to 12 eV, the mean ε₂, smoothed by 0.1 eV, has 6 peaks, of which the lowest in energy and the most prominent are 5.6 at 5.9 eV, 4.5 at 8.0 eV, 5.1 at 8.9 eV and 3.3 at 10.4 eV."]}, "run_times": {"this_property": ["HSE06 single point with band energies (20 atoms, 24 k-points, bands at 8 k-points): 28 s on 16 vCPUs (Intel Xeon).", "r²SCAN single point with independent-particle optics (20 atoms, 75 k-points, 153 bands, k·p interpolation between the k-points): 2.4 min on 4 vCPUs (Intel Xeon).", "r²SCAN single point with independent-particle optics (20 atoms, 75 k-points, 1 k-point for the optics, 55 empty bands): 46 s on 4 vCPUs (Intel Xeon).", "Together these used 20 vCPU-minutes."]}}